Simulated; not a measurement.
{"formula": "Ti4Mo3Pt", "space_group": "Pmmm", "property": "optical response and colour of a metal", "method": {"name": "r²SCAN", "program": "dft", "known_error": "In our tests on 21 metals, its reflectance near 633 nm missed the measured one by 4 percentage points in the median, but by 19 to 28 in copper, TiN and AuAl₂, and in an earlier test by 38 in VN."}, "notes": ["The spectrum is that of independent particles, without local fields or spin–orbit coupling. The free electrons' damping isn't calculated, but taken as 0.1 eV. The transitions between bands are smeared by 0.1 eV, and their lifetimes, which would smooth peaks and dips, are left out.", "A reflectance is a flat surface's at normal incidence, and the colour is that of its mirror reflection in daylight. They and ε are means over polarisations. The film is free-standing and has that mean ε, and the sunlight is AM1.5G. The sphere is far smaller than the wavelength, and a value for a range is a mean over photon energy.", "The lowest plasmon is taken as the first energy at which ε₁ rises through zero with an ε₂ under 2, or under 5 if that zero is sharp. The strongest peak of energy loss can lie far higher. Over 8 eV ε₁ often grazes zero, so the plasmon can be many eV wide, and another zero could have counted. Its energy hasn't been tested against measurement."], "structure": {"cell": {"a": 3.168, "b": 4.491, "c": 8.76}, "sites": [["Ti", "1a", 0, 0, 0], ["Ti", "1c", 0, 0, 0.5], ["Ti", "2r", 0, 0.5, 0.2474], ["Mo", "1f", 0.5, 0.5, 0], ["Mo", "2s", 0.5, 0, 0.252], ["Pt", "1h", 0.5, 0.5, 0.5]], "relaxed_in": "r²SCAN", "starting_structure": "a calculated one from the Alexandria database"}, "values": {"unscreened_plasma_energy_of_free_electrons_eV": 5.68, "least_unscreened_plasma_energy_over_polarisations_eV": 4.68, "polarisation_of_plasmon_and_onset": "along a", "lowest_plasmon_eV": 10.97, "interband_onset_eV": null, "reflectance_percent": {"450 nm": 52, "550 nm": 56, "633 nm": 59, "650 nm": 60}, "permittivity_at_633_nm": {"ε1": -3.8, "ε2": 23}, "interband_ε2": {"0.5 eV": 105, "0.75 eV": 54, "1 eV": 41, "1.25 eV": 30, "1.5 eV": 26, "2 eV": 22, "3 eV": 18, "5 eV": 11}, "plasmonic_quality_−ε1/ε2_at_633_nm": 0.17, "colour_CIELAB": {"L*": 80, "a*": 1, "b*": 4, "C*": 4}, "sunlight_absorbed_by_an_opaque_piece_percent": 35, "daylight_through_a_10_nm_film_percent": 21, "width_of_hyperbolic_range_eV": 0.0, "absorption_of_a_small_sphere_in_water_um2_per_um3": {"400 to 700 nm": 13, "700 to 1350 nm": 4.3}, "mean_interband_ε2_from_800_to_2500_nm": 45}, "ground_state": {"method": "r²SCAN", "program": "dft", "energy_above_hull_meV_per_atom": 67, "magnetic_order": "none"}, "notes_on_the_results": {"notes": ["The free electrons' plasma energy is 5.68 eV (6.7 along a, 5.5 along b and 4.7 along c). The plasmon is given for light polarised along a, where the crystal conducts best. That polarisation's ε₁ first rises through zero at 3.22 eV, but with an ε₂ of 16 that is too damped to count as a plasmon. The lowest zero that is sharp, or has little loss, is the plasmon at 10.97 eV.", "Up to 8 eV, the mean ε₂ of the transitions between bands has a local peak of 25 at 3.7 eV. For light polarised along a, the ε₂ of the transitions between bands is already over 1 at 0.3 eV, the lowest energy that is looked at, so no onset is given. A clear window, in which it stays under 1 just above the plasmon, is looked for only where the plasmon lies under 5 eV.", "At 633 nm, depending on the polarisation, it reflects 61% along a, 57% along b and 60% along c, a contrast of 4 points.", "The absorption of a small sphere of it in water has no strong, clear peak between 0.5 and 5 eV, but rises to 40 μm² per μm³ by 5 eV. The sphere's plasmon needs ε₁ near −3.5 and a small ε₂.", "From 2.13 eV to 3.21 eV, ε₁ is negative for one polarisation and positive for another, and that is the widest of several such stretches. But to count as hyperbolic it has to be larger in size than ε₂ in both, and no such range is 0.05 eV wide. Within that stretch it comes nearest at 2.68 eV, where ε is −3.0 + 18i along a, 2.8 + 19i along b and 0.92 + 20i along c."]}, "run_times": {"this_property": ["r²SCAN single point with independent-particle optics (8 atoms, 504 k-points, 252-point k-mesh for the optics, 136 bands, k·p interpolation between the k-points): 1.8 min on 4 vCPUs (AMD EPYC)."]}}